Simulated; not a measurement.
{"formula": "Y4SnSb2Se", "space_group": "P2/m", "property": "electric field gradients and quadrupole couplings", "method": {"name": "r²SCAN+rVV10", "program": "dft", "known_error": "In our tests on 74 crystals, 83 quadrupole couplings of various elements lay typically 10% from the measured ones, and within 25% four times in five, though small ones can be far off."}, "notes": ["The gradients are for atoms at rest. Vzz is the tensor's principal value of largest size. A coupling is the size of eQVzz/h, for the isotope's tabulated quadrupole moment Q (Stone, IAEA, INDC(NDS)-0833, 2021). A site's number counts its element's sites in the structure's order.", "Spin–orbit coupling is left out, which can move the gradients at and beside Sn and Sb. In our tests it moved some heavy elements' by next to nothing, and Bi's in Bi₂Se₃ by over half."], "caution": "Some of these results are doubtful; see the notes after them.", "structure": {"cell": {"a": 7.46, "b": 4.302, "c": 7.473, "beta": 109.31}, "sites": [["Y", "2m", 0.2451, 0, 0.7492], ["Y", "2n", 0.2454, 0.5, 0.2511], ["Sn", "1a", 0, 0, 0], ["Sb", "1e", 0.5, 0.5, 0], ["Sb", "1g", 0.5, 0, 0.5], ["Se", "1f", 0, 0.5, 0.5]], "relaxed_in": "r²SCAN+rVV10", "starting_structure": "a calculated one from the Alexandria database"}, "values": {"sites": {"Y1": {"Vzz_1e21_V_per_m2": -4.86, "asymmetry": 0.09}, "Y2": {"Vzz_1e21_V_per_m2": 4.16, "asymmetry": 0.03}, "Sn": {"Vzz_1e21_V_per_m2": -2.22, "asymmetry": 0.83}, "Sb1": {"Vzz_1e21_V_per_m2": 1.34, "asymmetry": 0.02, "Vzz_axis": "at 45° to its shortest bond (to Y)", "isotope": "121Sb", "quadrupole_coupling_size_MHz": 17.6, "highest_NQR_line_MHz": 5.27}, "Sb2": {"Vzz_1e21_V_per_m2": 2.25, "asymmetry": 0.68, "Vzz_axis": "along a", "isotope": "121Sb", "quadrupole_coupling_size_MHz": 29.6, "highest_NQR_line_MHz": 8.24}, "Se": {"Vzz_1e21_V_per_m2": 2.34, "asymmetry": 0.96}}}, "ground_state": {"method": "r²SCAN+rVV10", "program": "dft", "energy_above_hull_meV_per_atom": 21, "magnetic_order": "none"}, "notes_on_the_results": {"notes": ["At Sb1, a coarser mesh of k-points changes the gradient by 7%.", "By Löwdin's projections, Sb1's p orbital along the axis of Vzz holds 1.34 electrons, and the two across it 1.33 each on average; Sb2's p orbital along the axis of Vzz holds 1.33 electrons, and the two across it 1.32 each on average. These counts move charge from anions to cations, so they compare only between sites with like neighbours, and to about 0.03 electron. In our tests an imbalance of under 0.2 electron followed the gradient poorly.", "At Y1, Y2, Sn and Se, a coarser mesh of k-points may change the gradient by up to a quarter, or by 0.04 × 10²¹ V/m² where it is small.", "Where the asymmetry is near 1, Vzz's sign and axis say little."]}, "run_times": {"this_property": ["r²SCAN+rVV10 single point with electric field gradients, 2 runs (8 atoms): 20 s (864 k-points) and 37 s (1,760 k-points) on 16 vCPUs (AMD EPYC).", "r²SCAN+rVV10 single point (8 atoms, 384 k-points): 17 s on 16 vCPUs (AMD EPYC).", "Together these used 20 vCPU-minutes."]}}